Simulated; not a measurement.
{"formula": "KHg2InSe4", "space_group": "I222", "property": "relaxed structure and formation energy", "method": {"name": "r²SCAN+rVV10", "program": "dft"}, "notes": ["A learned potential took the relaxation's first steps, and DFT finished it. No distortion of lower symmetry was looked for, except any that an order of spins or orbitals brings, so the crystal may be unstable against one.", "The values with spin–orbit coupling rest on a further run, with no atom moved. All the others leave it out.", "The hull is built from a list of measured and predicted phases of these elements, in the same method. Most of those were relaxed by a learned potential and then loosely by DFT, which in a few left the potential's cell as it was.", "Our list of phases has no other structure of this formula, so none was compared.", "The gap in r²SCAN+rVV10 is typically 20 to 30% too narrow, by our tests."], "structure": {"cell": {"a": 6.949, "b": 8.11, "c": 8.534}, "sites": [["K", "2a", 0, 0, 0], ["Hg", "4j", 0, 0.5, 0.1839], ["In", "2c", 0, 0, 0.5], ["Se", "8k", 0.2177, 0.1869, 0.3265]], "relaxed_in": "r²SCAN+rVV10", "before_relaxation": {"source": "a calculated one from the Alexandria database", "space_group": "I222", "cell": {"a": 7.007, "b": 8.324, "c": 8.939}, "sites": [["K", "2a", 0, 0, 0], ["Hg", "4j", 0, 0.5, 0.1824], ["In", "2c", 0, 0, 0.5], ["Se", "8k", 0.2156, 0.1835, 0.3287]]}}, "values": {"formation_energy_eV_per_atom": -0.664, "energy_above_hull_meV_per_atom": 18, "cohesive_energy_eV_per_atom": 2.65, "band_gap_eV": 1.53, "gap_is_direct": false, "least_direct_gap_eV": 1.75, "density_g_per_cm3": 6.01, "volume_Å3_per_atom": 30.06, "magnetic_order": "none", "formation_energy_with_spin_orbit_eV_per_atom": -0.669, "band_gap_with_spin_orbit_eV": 1.51, "least_direct_gap_with_spin_orbit_eV": 1.68, "dimensions_of_bonding": 3, "is_polar": false, "nearest_neighbours_Å": {"Hg–Se": 2.48, "In–Se": 2.6, "K–Se": 3.51}, "neighbours": {"K": "8 Se (4 at 3.51 and 4 at 3.53 Å)", "Hg": "4 Se (2 at 2.48 and 2 at 3.20 Å, the nearest two 176° apart) and 1 Hg at 3.14 Å [HgSe₄, with angles of 84, 97, 135 and 176°]", "In": "4 Se at 2.60 Å [InSe₄ tetrahedron]", "Se": "2 Hg at 2.48 and 3.20 Å, 1 In at 2.60 Å and 2 K at 3.51 and 3.53 Å"}, "shortest_distances_of_other_pairs_Å": {"Hg–In": 3.81}, "lowest_mixture_of_other_formulas": [{"formula": "HgSe", "space_group": "P3_221", "share_of_atoms": 0.5, "formation_energy_eV_per_atom": -0.254, "structure_is_from": "the Materials Project"}, {"formula": "KInSe2", "space_group": "I4/mcm", "share_of_atoms": 0.5, "formation_energy_eV_per_atom": -1.109, "structure_is_by_analogy": true}], "energy_above_that_mixture_meV_per_atom": 18}, "notes_on_the_results": {"notes": ["Through its 4 Se, Hg shares corners with 4 Hg (Hg–Se–Hg 148°) and 4 In. Through its 4 Se, In shares corners with 8 Hg. That count leaves out K.", "The formation energy is relative to bcc K, solid Hg, fcc In and trigonal Se.", "The HgSe in the mixture lies 24 meV per atom below its usual form, which is in space group F-43m (COD 9000047).", "The KInSe₂ in the mixture lies 14 meV per atom below a measured form, which is in space group C2/c (COD 1526917).", "No moments survive from a start with parallel spins.", "The band gap is indirect, from the zone-boundary point k = (0, 0, 1) to Γ. The least direct gap lies at Γ. Here k is in the reciprocal axes of the conventional cell."], "on_the_method": {"known_error": "On compounds with a large volume per atom in our tests, it missed measured formation enthalpies by 0.06 eV per atom and volumes by 1.7% on average. Its competing phases and elements may have used any of our builds. Put on one zero, their energies agreed within 0.13 meV per atom in nine of ten, but about one magnetic run in fifty ended in another state."}}, "run_times": {"relaxation_and_ground_state": ["The learned potential PET-MAD, first guess at the structure, which DFT may not use (8 atoms): 12 s on 4 vCPUs (Intel Xeon).", "r²SCAN+rVV10 single point, 3 runs (8 atoms): from 9 s (3×3×3 k-mesh) to 20 s (192 k-points) on 4 vCPUs (Intel Xeon), summing to 44 s.", "r²SCAN+rVV10 relaxation (8 atoms, 45 k-points, 6 steps): 17 s on 4 vCPUs (Intel Xeon).", "r²SCAN+rVV10 single point with band energies, 2 runs (8 atoms, 45 k-points): 13 s (bands at 8 k-points) and 28 s (bands at 51 k-points) on 4 vCPUs (Intel Xeon).", "r²SCAN+rVV10+SOC single point with band energies (8 atoms, 3×3×3 k-mesh, bands at 10 k-points): 7 s on 16 vCPUs (Intel Xeon).", "Together these used 9.5 vCPU-minutes."]}}